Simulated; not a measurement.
{"film": "amorphous In–Ga–Zn oxide (In:Ga:Zn = 10:1:1)", "defect": "one H in an oxygen vacancy", "series": "Single H atoms in oxygen vacancies in amorphous In–Ga–Zn oxide (In:Ga:Zn = 10:1:1), from site to site", "method": "Plane-wave PAW DFT in our DFT code, at the one k-point (¼, ¼, ¼) and at the film's own fixed lattice. r²SCAN found the structures, with the middle of a smooth cutoff at 330 eV in the searches and then at 540 eV. HSE06, DD-PBE0 and HISS are single points at those structures, at 510 eV. DD-PBE0 has 1/ε∞ = 0.25 of exact exchange, by the film's calculated ε∞, and HISS is a double range-separated hybrid. An even number of electrons was relaxed without spin, and then tested for a lower magnetic state in r²SCAN, but in the hybrids only at saddles with a narrow gap. \"HSE06, relaxed\" is no single point, but has each structure converged again in HSE06. At each charge DFT relaxed starting structures about the site, and for a full shell that stayed there a learned potential proposed more. The lowest form at the site was taken, which needn't be the lowest in the cell. Where hops were searched, it then settled, step by step, into any lower minimum that it reaches with its electrons kept, either over less than 0.2 eV or, if that minimum is no hop away, by a way no higher than its lowest hop. Values are for the settled form unless they say otherwise. Only forms with the H on metal were searched, and a hydroxyl beside trapped electrons may lie lower. Further electrons count as the defect's if a metal within 4.2 Å of the H has a good share of them, so their trap may be a new bond beside it. Some starts at −1 moved metals or an O by 1 to 3 Å to make room for one, and how fast such a form arises is unknown. The learned potential followed up only the first round of those starts, and only where that gave a new or lower form. A formation energy has the Fermi level at the conduction edge, counts O from ½O₂ and H from ½H₂ at rest, and has Kumagai and Oba's correction for a charge's images. A level (q/q′) is the Fermi level at which those charges tie. Levels are counted from the same method's conduction edge in the perfect cell, with its atoms at rest, so a negative one is in the gap and a positive one in the band. That edge is at Γ, from a 2×2×2 mesh. Electrons that spread over more than a quarter of the atoms are the band's, and give no value. Atoms' shares and charges, lengths and harmonic wavenumbers are r²SCAN's. A free energy adds the ideal gas and three modes for each atom that comes or goes, and no other change in the film's vibrations or edges. To see whether the glass itself had relaxed, each full shell's form was undone, with any missing O put back in the best of up to 25 holes. A form one hop away wasn't, and may include such a gain. It's the end of one of the lowest few hops, and others may end lower. In, Ga and Zn count as bonded to O within 2.65, 2.35 and 2.5 Å, and to H within 2.45, 2.2 and 2.25. A bond to O is broken or made if it passes that by 0.15 Å on both sides. Coordinates are in Å from the O, the vacant site, the H or the middle of two H.", "film's_making": "The film is modelled by 7 cubic, periodic and stoichiometric cells of 177 atoms, with no surface and no hydrogen of their own. A learned potential cooled each from a melt, at 30 K/ps from 1,900 to 700 K, at no pressure. Most compositions were cooled more slowly, but those like this one then tend to crystallise. 1 more of this film's cells was dropped for beginning to crystallise. r²SCAN relaxed the cells to zero pressure, though a cube keeps a shear stress of about 1 GPa, and aged them: it put a vacancy (neutral, and +2) or a proton at each O, or a hydride beside each metal atom, relaxed, undid that and relaxed again, and kept any form that was over 0.04 eV lower with no O–O or metal–metal bond. A wider search can still find lower ones. A sputtered or ALD film isn't made so, and its structure may differ.", "known_errors": "At 34 sites r²SCAN's search was repeated with twice the effort and another seed. Of their 60 forms, 49 kept their energy within 0.05 eV. Seven came out lower, by up to 0.4 eV (about 30% of r²SCAN's gap), and four higher, by up to 0.75. Forms in five compositions were relaxed again in cells eight times as large, in r²SCAN at the lower cutoff and with no new search. Some bare vacancies then gave their electrons to the band, and fell by 0.4 to 1.5 eV (30% of r²SCAN's gap or more), so the small cell can hold forms that a film wouldn't. They were all three neutral ones whose filled level lay within 0.3 eV of the conduction edge, three of 13 from there to 0.7, and seven of nine at +1 within 0.6, but none of 13 deeper forms. With electrons kept at the defect, 39 levels moved by 0.05 eV (root mean square; 4% of that gap), and 81 formation energies by 0.06, but 20 others, in which more than five atoms move over 0.5 Å, by 0.18 (15%). At the same structures, 16 r²SCAN levels differed in VASP by 0.04 eV, and 40 formation energies by 0.07 (root mean squares; 3 and 5% of the gap). From each method's conduction edge, 29 levels lay on average 0.57 eV higher in r²SCAN than in the RPA with G₀W₀'s edge, and 0.40 higher in HSE06 (19 and 14% of G₀W₀'s gap). DD-PBE0's and HISS's differed from the RPA's by 2 and 5% of it (root mean squares), though their gaps are 17% wider. Those tests were made before starts that rearrange the film were added at −1. With about twice the starts, that form's energy then stayed within 0.05 eV at 11 of 16 sites, fell at two, by up to 0.7 eV (about half of r²SCAN's gap), and rose at three, by up to 0.5. In cells eight times as large, 20 forms with two electrons trapped beside one H were relaxed again too. Five of the nine whose filled level lay over r²SCAN's conduction edge or within 0.3 eV of it gave them to the band, but none of 11 deeper ones. With their electrons kept, their levels moved by 0.05 eV (root mean square; 3% of r²SCAN's gap). ", "lab_check": "We found no measured thermodynamic level or formation energy of this defect in an amorphous film, so those and their trends with composition are unchecked. In crystalline ZnO, r²SCAN makes H on an O site a shallow donor, as is observed. Five of hydrogen's harmonic wavenumbers in crystalline ZnO and In₂O₃ were 5.3% from measured ones in r²SCAN (root mean square, with the stretches' anharmonicity taken out), which just misses our bar of 5%. This defect's two were 8% low and 5% high. HSE06's gap of amorphous InGaZnO₄ is 21% under measured ones, and DD-PBE0's and HISS's are 8 to 9% over.", "cell": {"atoms": "In60 Ga6 Zn6 O105", "side_Å": 13.31, "film's_density_g/cm³": 6.57}, "site": "cell 2, site 141 (In3), an O that was chosen at random, apart from its cell's others", "that_O_in_the_perfect_film": {"its_metals_(and_how_many_O_each_has)": "In at 2.03 Å (5 O), In at 2.14 Å (6 O), In at 2.18 Å (6 O)", "Bader_charge_e": -1.28, "electron's_potential_energy_over_the_mean_at_O_eV": 0.23, "atoms_within_3.5_Å_xyz": "O 0.00 0.00 0.00; In 0.35 -0.21 -1.99; In -1.18 -0.65 1.66; In 1.01 1.73 0.84; O -0.07 1.02 2.50; O 1.76 -1.73 -1.42; O 0.46 -1.97 2.09; In 1.12 -2.68 0.30; O 2.60 0.35 1.43; O -1.74 0.23 -2.48; O -3.03 0.25 0.62; O -1.10 2.94 -0.07; O 0.48 1.79 -2.80"}, "cell's_gap_eV": {"r²SCAN": 1.1, "HSE06": 2.11, "DD-PBE0": 2.8, "HISS": 3.0, "HSE06, relaxed": 2.17}, "calculated_static_permittivity_in_the_correction": 14.6, "charges": [{"charge": "+1", "starting_structures": "26", "hydrogen_is": "H on metal", "hydrogen": [{"nearest_O_Å": 2.656, "its_metals": "In at 1.83 Å (4 O), In at 1.94 Å (4 O)", "Bader_charge_e": -0.44}], "from_the_chosen_site_Å": 0.65, "film's_change": {"furthest_move": "Zn by 0.42 Å", "bonds_broken": "1 Zn–O"}, "atoms_within_3.5_Å_xyz": "H 0.00 0.00 0.00; In 0.11 -0.50 -1.75; In 0.80 1.37 1.12; O -0.50 0.55 2.55; O 1.37 -2.11 -1.14; O 2.27 -0.09 1.65; O -1.99 -0.20 -2.02; In -1.65 -1.19 2.03; O -1.51 2.51 0.11; O 0.11 -2.27 2.01; O 0.14 1.40 -2.71; O 1.34 2.72 -0.37; In -2.16 1.89 -1.85; O -3.31 -0.33 0.87; In 0.79 -3.33 0.40", "H's_wavenumbers_cm⁻¹": [1609, 726, 633], "formation_energy_eV": {"r²SCAN": 2.35, "HSE06": 2.19, "DD-PBE0": 2.5, "HISS": 2.64, "HSE06, relaxed": 2.23}, "of_which_the_images'_correction_in_r²SCAN_eV": 0.08, "a_lower_form_one_hop_away": {"hop": "from H on metal to a hydroxyl", "barrier_in_r²SCAN_eV": 0.99, "formation_energy_eV": {"r²SCAN": 1.97, "HSE06": 1.69, "DD-PBE0": 2.01, "HISS": 2.22, "HSE06, relaxed": 1.73}}, "to_add_for_a_free_energy_eV": {"for its O, against 0.2 bar of O₂": {"100 °C": -0.38}, "for its H, against 0.05 bar of H₂": {"100 °C": 0.3, "250 °C": 0.42}, "note": "Those two gases can't be in equilibrium together. In H₂, water sets a far lower potential for O, which wasn't calculated."}}, {"charge": "0", "starting_structures": "2, of which 2 gave electrons to the conduction band", "no_form": "r²SCAN found none here, and the hybrids weren't tried."}, {"charge": "−1", "starting_structures": "53, of which 45 gave electrons to the conduction band and 4 went to another place or bonding", "hydrogen_is": "H on metal", "hydrogen": [{"nearest_O_Å": 2.683, "its_metals": "In at 1.84 Å (5 O), In at 2.24 Å (4 O)", "Bader_charge_e": -0.49}], "trapped_electrons": {"of_the_highest_filled_level": "In with 4 O has 17% (and gains 0.50 e), In with 4 O has 16% (and gains 0.46 e)", "closest_of_those_metals": "In–In at 2.96 Å, against 3.50 in the perfect film"}, "from_the_chosen_site_Å": 1.52, "film's_change": {"furthest_move": "Zn by 0.47 Å", "bonds_broken": "1 Zn–O"}, "atoms_within_3.5_Å_xyz": "H 0.00 0.00 0.00; In -0.49 0.50 1.70; In 1.73 -1.37 0.39; In 1.21 1.45 -1.69; O 1.23 -0.72 2.28; O 2.48 -0.29 -1.19; O -2.19 -1.26 -1.23; O -0.89 1.69 -2.17; O 0.47 -2.86 -0.21; O -2.36 1.59 0.66; In -2.56 0.78 -1.35; O -1.95 -0.99 2.12; O 0.62 2.27 2.25", "H's_wavenumbers_cm⁻¹": [1398, 804, 607], "trapped_electrons'_Kohn–Sham_level_eV": {"r²SCAN": 0.39, "HSE06": 0.05, "DD-PBE0": -0.56, "HISS": -0.28, "HSE06, relaxed": -0.26}, "formation_energy_eV": {"r²SCAN": 4.08, "HSE06": 3.68, "DD-PBE0": 3.41, "HISS": 3.64, "HSE06, relaxed": 3.62}, "of_which_the_images'_correction_in_r²SCAN_eV": 0.08, "to_add_for_a_free_energy_eV": {"for its O, against 0.2 bar of O₂": {"100 °C": -0.38}, "for its H, against 0.05 bar of H₂": {"100 °C": 0.29}, "note": "Those two gases can't be in equilibrium together. In H₂, water sets a far lower potential for O, which wasn't calculated."}}], "level_(+1/−1)_from_the_conduction_edge_eV": {"r²SCAN": 0.86, "HSE06": 0.75, "DD-PBE0": 0.45, "HISS": 0.5, "HSE06, relaxed": 0.7}, "that_level_with_the_lower_forms_one_hop_away_eV": {"r²SCAN": 1.05, "HSE06": 0.99, "DD-PBE0": 0.7, "HISS": 0.71, "HSE06, relaxed": 0.95}, "stable_charge_at_the_conduction_edge,_before_any_hop": {"r²SCAN": "+1", "HSE06": "+1", "DD-PBE0": "+1", "HISS": "+1", "HSE06, relaxed": "+1"}, "those_methods_agree_on_it": true, "formation_energy_of_this_site's_vacancy_with_no_H,_before_any_settling_elsewhere,_by_charge_eV": {"+2": {"r²SCAN": 2.29, "HSE06": 2.24, "DD-PBE0": 2.86, "HISS": 3.08, "HSE06, relaxed": 2.3}, "0": {"r²SCAN": 2.99, "HSE06": 2.76, "DD-PBE0": 2.81, "HISS": 3.21, "HSE06, relaxed": 2.73}}, "energy_of_filling_it_from_H₂,_for_each_H,_with_electrons_at_the_conduction_edge_eV": {"from charge 0 to +1": {"r²SCAN": -0.64, "HSE06": -0.56, "DD-PBE0": -0.31, "HISS": -0.57, "HSE06, relaxed": -0.5}, "from charge +2 to +1": {"r²SCAN": 0.06, "HSE06": -0.05, "DD-PBE0": -0.36, "HISS": -0.44, "HSE06, relaxed": -0.07}}, "notes": ["At charge −1, in r²SCAN, HSE06, HISS and relaxed HSE06, the highest filled level lies over the conduction edge or within 0.3 eV of it, so in a larger cell the band may take its electrons."], "note_on_the_runs": "A run of rough relaxations has up to four, with the time of all and the steps of the longest.", "run_times": ["rough r²SCAN relaxations of a search, in our DFT code, 14 runs (177 atoms): 32 to 401 s each on 8 vCPUs (AMD EPYC).", "relaxations with a learned potential, and not DFT (177 atoms): 6 s on one shared H100.", "rough r²SCAN relaxations of a search, in our DFT code, 14 runs (177 atoms): 138 to 2,567 s each on 4 vCPUs (AMD EPYC, Intel Xeon).", "r²SCAN relaxation and single point, in our DFT code, 3 runs (177 atoms): 301 to 348 s each on 8 vCPUs (AMD EPYC, Intel Xeon).", "single points in HSE06, DD-PBE0, HISS, with the search for lower states, in our DFT code, 2 runs (177 atoms): 40 to 41 s each on one H200.", "HSE06 relaxation and single point, in our DFT code, 2 runs (177 atoms): 22 to 27 s each on one H200.", "r²SCAN force constants by finite differences, in our DFT code, 3 runs (177 atoms): 318 to 1,004 s each on 8 vCPUs (AMD EPYC, Intel Xeon).", "single points in HSE06, DD-PBE0, HISS, with the search for lower states, in our DFT code (177 atoms): 53 s on one H100.", "HSE06 relaxation and single point, in our DFT code (177 atoms): 26 s on one H100.", "the molecule O₂ in each method, in our DFT code (2 atoms): 82 s on one H200.", "the molecule H₂ in each method, in our DFT code (2 atoms): 65 s on one H200.", "single points in r²SCAN, HSE06, DD-PBE0, HISS, with the search for lower states, in our DFT code (177 atoms): 156 s on one H200.", "single points in HSE06, with the search for lower states, in our DFT code (177 atoms): 43 s on one H200."]}